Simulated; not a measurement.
{"material": "amorphous SiO₂/largely crystalline HfO₂ with an oxide layer of 75% Th and 25% B", "family": "dipole layers between amorphous silica and largely crystalline hafnia", "design": {"dopant": "B", "codopant": "Th", "share": 75}, "added_cations_1e14_per_cm2": {"B": 1.81, "Th": 5.44}, "method": "Learned potentials made this structure. NEP89 quenched the two films, and PET-MAD relaxed them, and then, with every mass set to 25 u, melted the middle of the stack at 5000 K, held it at 3200 K for 4.5 ps, cooled it to 1400 K in 9 ps and then to 100 K, and relaxed it. r²SCAN at 500 eV (PAW, Γ point, dipole correction) then relaxed it for up to 12 steps, towards 0.12 eV/Å. Atoms tagged 0 stayed where the potentials put them, and those tagged 2 moved as one body. The undoped stacks' and crystalline oxides' values were calculated beforehand in the DFT code, with the same PAW files. A threshold shift is the vacuum step of a blank, which is the same stack with a layer of HfO₂, less this stack's.", "check_against_measurements": "This method missed its check: for six elements, differences between mean shifts were 0.32 V off, where 0.25 was allowed and predicting no change gives 0.44. That supports a large change's direction, and not its size. The other quantities are unchecked. No measured shift was compared for B. No measured shift was compared for Th.", "limits": "There is no silicon channel, gate metal or fixed charge, and the layer was put at the interface by hand. The potentials have no explicit long-range electrostatics. PET-MAD's energies favour large dipoles more than r²SCAN's do, so it probably exaggerates differences between layers. The slab's free faces can set its gap. The melt's height is fixed by an assumed volume for each oxide, which the added thickness mostly repeats.", "note": "This is one small glass. Its step scatters from glass to glass by 0.6 to 1.2 V, depending on the layer, so only the mean of many is a prediction. A state's shares are as the DFT code divides it among the atoms, and another division would give other shares.", "zero_of_the_shifts": "The blank only adds HfO₂ to HfO₂, which should shift nothing, yet its vacuum step lies 0.26 ± 0.05 V from that of the stack with no layer, for an unknown cause. So the zero of these shifts is unsure by about that much, and those from the blank were mostly more negative than the measured ones.", "threshold_shift_of_all_cells_V": {"mean": -0.376, "standard_error": 0.064, "cells": 128, "mean_from_the_stack_with_no_layer": -0.111}, "r2SCAN": {"vacuum_step_hafnia_less_silica_eV": -0.484, "slab_gap_eV": 3.594, "highest_filled_state_shares": {"O": 0.94, "Si": 0.01, "Hf": 0.06, "Th": 0.0, "B": 0.0}, "lowest_empty_state_shares": {"O": 0.39, "Si": 0.01, "Hf": 0.31, "Th": 0.28, "B": 0.01}, "threshold_shift_V": -1.519, "largest_force_left_eV_per_angstrom": 0.092, "dopants": {"B": {"effective_coordination_number": 2.97, "oxygen_bond_angstrom": 1.36, "share_of_its_oxygens_on_Si": 0.67, "share_of_its_oxygens_on_Hf": 0.17}, "Th": {"effective_coordination_number": 6.16, "oxygen_bond_angstrom": 2.348, "share_of_its_oxygens_on_Si": 0.29, "share_of_its_oxygens_on_Hf": 0.71}}, "Si_O_Si_bridges": 40, "oxygens_on_one_Si": 16, "O_O_bonds": 0}, "structure_from_the_learned_potentials": {"cell_angstrom": [10.5, 10.5, 30.0], "elements": "O O Si O Si Si Si O O O O Si O O O O O O O Si O Si O Si O Si Si O O Si O Si O O O O O Si O O Si O Si Si O O Si O O O O Si Si O O O Si O Si O O O O O O O O Si O Si Si O Hf O O Hf O Hf O O Hf O Hf O O O O O Hf Hf O O Hf O O O O Hf O O Hf O O O O O O O Hf Hf O O O O Hf O Hf O Hf Hf O O Hf Hf Hf O O Hf O O Hf O Hf O O O O Hf O Hf O O O O O O Th Th B O O O O O Th Th O Th O O O O O B O O Th", "tags": "01110001101101101001010101101101101111000100010111111011000110001001110122111111122221211221121121211211112212212122222112221121222221112211212111111111111111111111111", "positions_angstrom": [[1.367, 3.552, 9.269], [0.628, 4.02, 11.919], [6.771, 5.042, 9.818], [1.024, 4.512, 17.631], [2.68, 0.043, 7.474], [1.785, 3.06, 7.773], [7.221, 2.867, 6.158], [5.632, 8.296, 12.427], [9.347, 10.227, 11.098], [1.906, 1.447, 7.706], [7.85, 8.049, 11.04], [4.168, 8.913, 12.27], [5.672, 4.278, 8.861], [8.531, 0.093, 14.254], [6.412, 3.956, 18.986], [3.459, 10.0, 8.82], [2.55, 3.929, 13.693], [0.466, 3.497, 6.848], [2.461, 7.602, 8.8], [2.562, 0.783, 12.393], [6.526, 1.433, 5.757], [2.959, 6.811, 13.812], [8.234, 2.994, 7.51], [7.884, 9.647, 10.732], [9.153, 5.465, 6.78], [3.257, 1.484, 15.492], [7.316, 0.619, 13.226], [6.089, 9.77, 6.991], [6.973, 10.381, 11.827], [6.685, 7.247, 11.813], [8.081, 5.749, 9.098], [0.265, 9.441, 11.153], [2.317, 2.049, 11.402], [5.876, 3.805, 6.371], [1.328, 10.284, 12.045], [0.198, 7.981, 11.826], [6.049, 6.194, 10.75], [1.77, 3.496, 10.848], [10.291, 7.312, 8.093], [7.688, 7.738, 7.568], [4.943, 3.433, 7.681], [0.779, 10.038, 15.921], [8.811, 6.591, 7.901], [9.366, 3.856, 6.628], [3.839, 0.305, 6.326], [3.595, 8.234, 10.925], [5.399, 0.698, 6.723], [3.058, 4.465, 11.109], [10.078, 7.606, 14.095], [4.362, 2.732, 15.658], [4.098, 5.865, 13.112], [0.862, 3.763, 13.539], [6.706, 3.461, 12.423], [5.242, 8.067, 8.781], [7.225, 3.99, 10.986], [0.312, 2.266, 13.763], [3.756, 8.474, 9.352], [8.5, 3.417, 5.238], [6.584, 8.789, 8.158], [2.799, 1.108, 13.968], [0.259, 4.564, 14.872], [1.533, 9.385, 7.177], [3.312, 3.668, 7.471], [7.314, 9.8, 9.207], [6.036, 0.55, 14.222], [0.505, 9.265, 9.57], [5.182, 1.82, 7.913], [1.287, 0.575, 20.201], [5.055, 3.437, 12.494], [3.736, 4.374, 12.574], [1.046, 8.33, 8.356], [3.953, 10.492, 12.055], [8.376, 9.701, 23.227], [4.878, 0.637, 24.755], [8.486, 6.733, 16.846], [10.074, 5.454, 16.631], [1.34, 7.004, 20.777], [4.778, 5.358, 19.375], [8.429, 9.39, 21.04], [4.828, 9.422, 20.979], [8.648, 10.393, 19.184], [10.123, 5.569, 22.946], [1.371, 4.45, 23.231], [3.126, 0.313, 22.943], [3.124, 5.561, 22.937], [6.711, 9.289, 18.943], [10.126, 0.318, 22.935], [7.981, 2.196, 15.695], [1.467, 5.362, 19.496], [6.626, 7.037, 24.328], [1.374, 0.635, 24.756], [4.829, 4.202, 21.078], [6.344, 7.184, 16.887], [1.371, 3.078, 24.706], [3.058, 6.504, 18.955], [7.311, 6.557, 13.13], [4.871, 3.079, 24.709], [8.167, 5.274, 19.392], [3.123, 3.035, 22.749], [4.825, 1.709, 20.507], [6.554, 2.801, 20.705], [8.373, 5.889, 24.762], [1.628, 4.267, 21.064], [8.636, 4.26, 17.536], [8.209, 6.845, 20.782], [1.476, 1.639, 21.374], [10.124, 8.292, 22.749], [6.625, 8.29, 22.745], [6.566, 8.109, 20.592], [10.125, 7.039, 24.334], [4.875, 5.888, 24.751], [7.103, 8.808, 15.978], [10.126, 3.042, 22.748], [8.147, 4.145, 20.987], [3.126, 7.034, 24.324], [3.125, 8.287, 22.74], [10.126, 1.786, 24.329], [6.627, 0.318, 22.938], [6.626, 1.784, 24.333], [3.024, 2.724, 20.689], [7.479, 1.362, 19.829], [8.376, 0.636, 24.755], [1.375, 9.701, 23.227], [3.125, 1.784, 24.334], [9.968, 7.838, 20.583], [4.846, 6.923, 20.726], [8.374, 8.331, 24.701], [3.099, 8.048, 20.577], [4.874, 8.329, 24.699], [8.377, 3.077, 24.703], [4.874, 4.446, 23.23], [6.626, 5.565, 22.939], [8.375, 4.453, 23.233], [0.682, 7.149, 16.754], [2.593, 1.104, 19.302], [4.951, 5.253, 17.239], [1.377, 8.329, 24.7], [4.876, 9.7, 23.227], [6.553, 6.559, 18.882], [6.966, 0.318, 15.952], [1.377, 5.888, 24.757], [3.652, 0.198, 16.386], [6.62, 3.039, 22.752], [10.046, 5.954, 19.224], [6.488, 5.898, 15.31], [2.995, 9.098, 18.863], [6.564, 3.549, 16.623], [10.225, 1.525, 15.707], [0.387, 7.401, 13.053], [3.347, 8.388, 13.596], [9.725, 8.655, 18.811], [1.508, 6.565, 13.158], [2.974, 6.527, 15.398], [10.434, 0.757, 19.357], [2.589, 8.592, 16.714], [4.739, 0.151, 18.873], [7.527, 2.134, 12.716], [9.472, 8.598, 16.005], [6.018, 1.388, 17.343], [4.709, 8.224, 17.036], [8.748, 0.149, 17.092], [1.953, 2.271, 16.146], [3.224, 3.95, 18.927], [6.935, 5.651, 14.061], [1.383, 9.573, 20.938], [7.066, 4.316, 13.779], [2.955, 4.393, 16.464]]}, "structure_after_r2SCAN": {"cell_angstrom": [10.5, 10.5, 30.0], "elements": "O O Si O Si Si Si O O O O Si O O O O O O O Si O Si O Si O Si Si O O Si O Si O O O O O Si O O Si O Si Si O O Si O O O O Si Si O O O Si O Si O O O O O O O O Si O Si Si O Hf O O Hf O Hf O O Hf O Hf O O O O O Hf Hf O O Hf O O O O Hf O O Hf O O O O O O O Hf Hf O O O O Hf O Hf O Hf Hf O O Hf Hf Hf O O Hf O O Hf O Hf O O O O Hf O Hf O O O O O O Th Th B O O O O O Th Th O Th O O O O O B O O Th", "tags": "01110001101101101001010101101101101111000100010111111011000110001001110122111111122221211221121121211211112212212122222112221121222221112211212111111111111111111111111", "positions_angstrom": [[1.367, 3.552, 9.269], [0.624, 4.03, 11.86], [6.762, 5.064, 9.807], [0.865, 4.471, 17.484], [2.68, 0.043, 7.474], [1.785, 3.06, 7.773], [7.221, 2.867, 6.158], [5.639, 8.304, 12.425], [9.334, 10.273, 11.067], [1.906, 1.447, 7.706], [7.85, 8.068, 11.0], [4.185, 8.942, 12.245], [5.672, 4.278, 8.861], [8.447, 0.072, 14.154], [6.288, 4.017, 18.789], [3.459, 10.0, 8.82], [2.532, 3.935, 13.623], [0.466, 3.497, 6.848], [2.461, 7.602, 8.8], [2.556, 0.776, 12.323], [6.526, 1.433, 5.757], [2.916, 6.842, 13.703], [8.234, 2.994, 7.51], [7.884, 9.666, 10.714], [9.153, 5.465, 6.78], [3.208, 1.518, 15.399], [7.271, 0.635, 13.134], [6.089, 9.77, 6.991], [6.911, 10.391, 11.747], [6.684, 7.27, 11.766], [8.081, 5.749, 9.098], [0.234, 9.456, 11.144], [2.304, 2.03, 11.329], [5.876, 3.805, 6.371], [1.328, 10.261, 12.02], [0.065, 8.017, 11.829], [6.025, 6.222, 10.71], [1.779, 3.494, 10.828], [10.291, 7.312, 8.093], [7.688, 7.738, 7.568], [4.943, 3.433, 7.681], [0.654, 10.046, 15.828], [8.811, 6.591, 7.901], [9.366, 3.856, 6.628], [3.839, 0.305, 6.326], [3.611, 8.228, 10.918], [5.399, 0.698, 6.723], [3.086, 4.436, 11.061], [10.012, 7.46, 14.081], [4.277, 2.788, 15.551], [4.068, 5.899, 13.031], [0.838, 3.734, 13.467], [6.739, 3.474, 12.382], [5.242, 8.067, 8.781], [7.246, 4.024, 10.956], [0.281, 2.249, 13.698], [3.756, 8.474, 9.352], [8.5, 3.417, 5.238], [6.584, 8.789, 8.158], [2.783, 1.128, 13.88], [0.237, 4.564, 14.767], [1.533, 9.385, 7.177], [3.312, 3.668, 7.471], [7.314, 9.8, 9.207], [5.958, 0.615, 14.089], [0.505, 9.265, 9.57], [5.182, 1.82, 7.913], [1.134, 0.657, 19.989], [5.09, 3.494, 12.497], [3.741, 4.39, 12.534], [1.046, 8.33, 8.356], [3.958, 10.509, 11.977], [8.222, 9.774, 23.011], [4.724, 0.709, 24.538], [8.345, 6.712, 16.685], [9.964, 5.472, 16.483], [1.204, 7.071, 20.568], [4.641, 5.424, 19.175], [8.291, 9.448, 20.84], [4.697, 9.486, 20.775], [8.499, 10.459, 19.03], [9.97, 5.642, 22.729], [1.218, 4.522, 23.015], [2.972, 0.386, 22.726], [2.971, 5.633, 22.72], [6.591, 9.341, 18.751], [9.972, 0.391, 22.718], [7.905, 2.196, 15.552], [1.324, 5.435, 19.291], [6.472, 7.109, 24.111], [1.22, 0.708, 24.539], [4.688, 4.283, 20.869], [6.215, 7.206, 16.703], [1.218, 3.15, 24.489], [2.916, 6.566, 18.718], [7.356, 6.536, 13.026], [4.717, 3.151, 24.493], [8.034, 5.326, 19.2], [2.97, 3.107, 22.533], [4.671, 1.798, 20.316], [6.403, 2.876, 20.51], [8.219, 5.961, 24.545], [1.481, 4.341, 20.847], [8.542, 4.25, 17.371], [8.066, 6.897, 20.589], [1.304, 1.715, 21.171], [9.971, 8.364, 22.532], [6.471, 8.363, 22.528], [6.427, 8.15, 20.395], [9.972, 7.112, 24.117], [4.722, 5.96, 24.534], [7.012, 8.815, 15.815], [9.972, 3.115, 22.531], [8.005, 4.207, 20.788], [2.972, 7.106, 24.108], [2.972, 8.359, 22.524], [9.973, 1.858, 24.113], [6.473, 0.39, 22.721], [6.472, 1.856, 24.116], [2.861, 2.791, 20.486], [7.306, 1.406, 19.662], [8.223, 0.708, 24.539], [1.221, 9.773, 23.01], [2.972, 1.856, 24.117], [9.825, 7.885, 20.39], [4.695, 6.986, 20.515], [8.221, 8.403, 24.484], [2.956, 8.108, 20.382], [4.721, 8.401, 24.482], [8.224, 3.15, 24.486], [4.721, 4.518, 23.014], [6.472, 5.638, 22.723], [8.222, 4.525, 23.016], [0.588, 7.147, 16.692], [2.444, 1.186, 19.104], [4.838, 5.284, 17.044], [1.224, 8.402, 24.483], [4.723, 9.772, 23.01], [6.416, 6.614, 18.702], [6.865, 0.326, 15.826], [1.224, 5.96, 24.54], [3.605, 0.228, 16.274], [6.466, 3.111, 22.535], [9.907, 6.011, 19.036], [6.335, 5.912, 15.12], [2.89, 9.181, 18.694], [6.484, 3.572, 16.46], [10.144, 1.585, 15.688], [0.311, 7.371, 13.013], [3.328, 8.423, 13.549], [9.56, 8.704, 18.618], [1.487, 6.604, 13.02], [2.876, 6.557, 15.282], [10.293, 0.836, 19.116], [2.488, 8.609, 16.576], [4.639, 0.22, 18.731], [7.542, 2.13, 12.604], [9.368, 8.61, 15.94], [5.933, 1.429, 17.188], [4.612, 8.261, 16.888], [8.633, 0.167, 16.945], [1.888, 2.273, 16.044], [3.098, 4.015, 18.727], [6.933, 5.652, 13.952], [1.219, 9.652, 20.717], [7.176, 4.316, 13.723], [2.818, 4.436, 16.335]]}, "run_times": ["melt and quench of 2 cells with the learned potential PET-MAD, 64 runs (167 atoms): 2,367 to 5,486 s each on 4 vCPUs (AMD EPYC, Intel Xeon).", "r²SCAN relaxation, 128 runs (167 atoms): 151 to 1,305 s each on 16 vCPUs (AMD EPYC, Intel Xeon).", "HSE06 single point, 4 runs (167 atoms): 779 to 1,494 s each on 16 vCPUs (AMD EPYC, Intel Xeon)."]}